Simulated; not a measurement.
{"formula": "TiCo2Zn", "space_group": "P4/mmm", "property": "magnetic ordering temperature, exchange couplings and magnons", "method": {"name": "r²SCAN linear response, with a classical Monte Carlo", "program": "The DFT code and UppASD 6.0.2"}, "notes": ["The spins are turned slightly, with all the electrons free to relax, and the energy is mapped on E = −Σ J e·e over pairs of unit vectors, so a positive J favours parallel spins.", "The Curie–Weiss temperature is much rougher than an ordering temperature, and can have the wrong sign where couplings compete.", "A coupling's neighbours are the number of such pairs that an atom of its first site has, on average.", "The remaining notes are on the crystal's structure and ground state.", "r²SCAN can give a metal moments that are too large, or that the real one lacks, and can choose the wrong order."], "caution": "Some of these results are doubtful; see the notes after them.", "values": {"neel_temperature_K": 553, "mean_field_temperature_K": 757, "curie_weiss_temperature_K": -206, "model_keeps_the_order": true, "magnon_bandwidth_meV": 678, "fastest_magnon_speed_km_per_s": 150, "slowest_magnon_speed_km_per_s": 100, "mean_spins_with_what_they_induce_μB": {"Co": 0.72}, "chief_couplings": [{"pair": "Co–Co", "distance_Å": 2.8, "neighbours": 1, "spins": "opposed", "J_meV": -72.6}, {"pair": "Co–Co", "distance_Å": 2.8, "neighbours": 1, "spins": "opposed", "J_meV": 6.8}, {"pair": "Co–Co", "distance_Å": 2.98, "neighbours": 4, "spins": "parallel", "J_meV": 15.4}, {"pair": "Co–Co", "distance_Å": 4.09, "neighbours": 8, "spins": "opposed", "J_meV": -4.3}, {"pair": "Co–Co", "distance_Å": 4.21, "neighbours": 4, "spins": "parallel", "J_meV": -1.7}, {"pair": "Co–Co", "distance_Å": 5.06, "neighbours": 4, "spins": "opposed", "J_meV": -3.6}, {"pair": "Co–Co", "distance_Å": 5.06, "neighbours": 4, "spins": "opposed", "J_meV": -0.4}, {"pair": "Co–Co", "distance_Å": 5.95, "neighbours": 4, "spins": "parallel", "J_meV": 4.6}]}, "structure": {"cell": {"a": 2.975, "c": 5.607}, "sites": [["Ti", "1a", 0, 0, 0], ["Co", "2h", 0.5, 0.5, 0.2505], ["Zn", "1b", 0, 0, 0.5]], "relaxed_in": "r²SCAN", "starting_structure": "a calculated one from the Open Quantum Materials Database"}, "ground_state": {"method": "r²SCAN", "program": "dft", "energy_above_hull_meV_per_atom": null, "magnetic_order": "antiferromagnetic"}, "repeats": [{"of": "the spins' linear response", "report": ["It gave no result. No other code that we have gives this response for a metal."]}], "notes_on_the_results": {"notes": ["In this calculation it is a metal.", "All of one atom's couplings add up to: Co +196 meV. In such a sum each counts as positive where it favours this order. The model fades them out between 12 and 24 Å, and each sum is of the faded ones, though the chief couplings are given whole. In the model, parallel spins lie 124 meV per spin above this order, with the structure held.", "In the model this order is stable against every small turn, so no spiral, canting or other order lies lower.", "Moments this small change their size as they turn, which the model leaves out, so the temperatures may be wrong by a factor of two or more.", "The magnons are from linear spin-wave theory without anisotropy. The higher magnons would be broadened by the electrons' spin flips. The model holds these small moments at a fixed size, so its magnons may be far off.", "The response is on a k-mesh of 1,728 points, with a smearing of 0.1 eV.", "A metal's distant couplings converge slowly. In our test on 142 metals of up to 16 atoms, by the force theorem, a k-mesh 1.5 times as fine, with the couplings faded out by 36 Å, changed the mean-field temperature by a median 1%. It changed those stiffnesses and magnon speeds that we would give as values by a median 3%, and one in ten by over 14%, and it reversed the order's stability against small turns in 9 of the metals.", "The remaining notes are on the crystal's structure and ground state.", "The energy above the hull isn't given, since it didn't pass our checks."]}, "run_times": {"this_property": ["r²SCAN single point (4 atoms, 294 k-points, spin-polarised, light settings): 6 s on 4 vCPUs (Intel Xeon).", "r²SCAN single point with exchange couplings (4 atoms, 1,728 k-points, spin-polarised): 14 min on 4 vCPUs (Intel Xeon).", "UppASD, classical Heisenberg Monte Carlo temperature scan with the model's ground state and spin waves (2 spins and 2,332 couplings per cell, supercells of some thousands of spins): 6.8 min on 4 vCPUs (Intel Xeon).", "Together these used 83 vCPU-minutes."]}}